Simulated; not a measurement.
{"formula": "Li4OCl2", "space_group": "I4/mmm", "property": "spin–orbit splittings at the band edges", "method": {"name": "r²SCAN with spin–orbit coupling", "program": "dft", "known_error": "In our tests on 11 semiconductors with no atom heavier than tellurium, r²SCAN's split-off energies were typically 5% under the measured ones (in Carrier and Wei, arXiv:cond-mat/0403409), while its gaps are usually too narrow, and its spin splittings have had only one test against measurement (Sakano et al., arXiv:1205.3005)."}, "notes": ["The bands, and so the gap, were made self-consistent with spin–orbit coupling, with no atom moved.", "The crystal has an inversion, which with time reversal keeps every level twofold, so no band's spins are split.", "Coordinates of k are in the reciprocal axes of the conventional cell.", "The remaining notes are on the crystal's structure and ground state.", "The gap in r²SCAN is typically 20 to 30% too narrow, by our tests."], "values": {"r²SCAN_gap_without_the_coupling_eV": 5.91, "r²SCAN_gap_with_the_coupling_eV": 5.91, "valence_top_at": "zone-boundary point k = (0.5, 0.5, 0)", "conduction_bottom_at": "Γ", "valence_spin_splitting_meV": 0, "valence_spin_splitting_coefficient_α_eV_Å": 0, "conduction_spin_splitting_meV": 0, "conduction_spin_splitting_coefficient_α_eV_Å": 0}, "structure": {"cell": {"a": 3.806, "c": 12.747}, "sites": [["Li", "4c", 0, 0.5, 0], ["Li", "4e", 0, 0, 0.1486], ["O", "2a", 0, 0, 0], ["Cl", "4e", 0, 0, 0.3468]], "relaxed_in": "r²SCAN", "starting_structure": "a calculated one, made by putting other elements into a structure from the Materials Project or the Crystallography Open Database and relaxing it with the learned potential PET-OMat"}, "ground_state": {"method": "r²SCAN", "program": "dft", "energy_above_hull_meV_per_atom": 14, "magnetic_order": "none"}, "notes_on_the_results": {"notes": ["Without the coupling, neither edge is a threefold level that lies clear of the other bands, so no split-off energy is given."]}, "run_times": {"this_property": ["r²SCAN+SOC single point with band energies (7 atoms, 100 k-points, with a search for the band edges over many further k-points): 6 s on 16 vCPUs (AMD EPYC)."]}}